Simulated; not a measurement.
{"material": "β-Al₀.₇₅In₀.₂₅GaO₃/β-Al₀.₂₅Ga₁.₇₅O₃ on β-Al₀.₂₅In₀.₂₅Ga₁.₅O₃(−201)", "family": "junctions of β-Ga₂O₃'s alloys", "design": {"substrate": "beta-Al0.25In0.25Ga1.5O3", "face": "-201", "first": "beta-Al0.75In0.25GaO3", "second": "beta-Al0.25Ga1.75O3"}, "junction": "β-Al₀.₇₅In₀.₂₅GaO₃/β-Al₀.₂₅Ga₁.₇₅O₃ on β-Al₀.₂₅In₀.₂₅Ga₁.₅O₃(−201)", "structure": "β-gallia", "substrate": "β-Al₀.₂₅In₀.₂₅Ga₁.₅O₃", "face": "(−201)", "method": {"program": "dft", "version": "0.2.0 for most permittivities and relaxations of superlattices", "settings": "PAW at 520 eV. Each layer is relaxed in r²SCAN as a strained bulk crystal. Its band edges are those of a dielectric-dependent hybrid, which is PBE0 with its share of exact exchange set once to the inverse of the layer's electronic permittivity in r²SCAN. r²SCAN adds the shifts from a finer k-mesh and from spin–orbit coupling. The potentials at the atoms of an r²SCAN superlattice line up the two layers, whose middles are held while the interfaces relax, and the barriers are the mean of its two interfaces'."}, "check_against_measurements": {"summary": "The barrier for electrons was compared with 10 measured junctions of β-(Al,Ga)₂O₃ on β-Ga₂O₃ (Bhuiyan et al., 2020, 2021 and 2023; Wakabayashi et al., 2018), each a valence offset from photoemission plus measured gaps, with up to 52% Al, which was rounded to eighths. Its mean error was 0.07 eV in a value and 0.12 eV in a change between two junctions, but nine of the ten come from one laboratory and are uncertain by 0.15 to 0.2 eV, and four are on (100), which isn't offered here since its calculated value depends by up to 0.2 eV on where the alloy's cell is cut. The barrier for holes, on which the type of alignment rests, failed its check, and the face's effect, alloys with In or more Al, other substrates and the gaps are unchecked.", "properties": {"barrier for electrons": {"bar": "met", "least_change_taken_as_resolved": "0.2 eV"}}, "failed": {"barrier for holes": "an error in a change of 0.133 eV, against a bar of 0.06 and 0.125 for predicting no change"}}, "warnings": "An alloy is one small ordered cell, the interfaces are undoped, and the atoms don't vibrate. Whether a layer could be grown, or would relax its strain, separate or take another structure, is untested.", "definitions": "The barrier for electrons is the second layer's conduction edge less the first's, and that for holes is the first's valence edge less the second's. Of the four methods, the last is the result, and the only one that the check against measurements speaks of. The substrate only sets the lattice in the plane. Strain is positive under tension, against a lattice that in an alloy is interpolated linearly between calculated ones.", "barriers_from_the_first_layer_into_the_second_eV": {"r²SCAN": {"electrons": -0.392, "holes": 0.178}, "HSE06": {"electrons": -0.351, "holes": 0.17}, "dielectric-dependent hybrid": {"electrons": -0.407, "holes": 0.069}, "that hybrid with spin–orbit coupling": {"electrons": -0.407, "holes": 0.069}}, "calculated_alignment": "between straddling and staggered, as one barrier is under 0.1 eV", "layers": [{"material": "β-Al₀.₇₅In₀.₂₅GaO₃", "is_an_ordered_model_of_an_alloy": true, "strains_along_the_cell_vectors_in_the_plane_percent": [0.94, 1.09], "principal_strains_in_the_plane_percent": [0.94, 1.09], "strain_along_the_growth_percent": -0.86, "mean_bonds_A": {"In–O": 2.142, "Al–O": 1.961, "Ga–O in tetrahedra": 1.852}, "electronic_permittivity_r2scan": 3.51, "share_of_exact_exchange": 0.285, "orbitals_of_the_edges_r2scan": {"valence": {"O 2p": 0.983, "Ga 3d": 0.009}, "conduction": {"O 2s": 0.292, "O 2p": 0.07, "In 5s": 0.155, "Al 3s": 0.128, "Ga 4s": 0.343, "Ga 4p": 0.007}}, "gap_eV": {"r²SCAN": 3.205, "HSE06": 4.306, "dielectric-dependent hybrid": 5.391, "that hybrid with spin–orbit coupling": 5.392}, "structure_before_relaxing_A": {"symbols": ["O", "O", "O", "O", "O", "O", "O", "O", "O", "O", "O", "O", "In", "Al", "Al", "Al", "Ga", "Ga", "Ga", "Ga"], "cell": [[14.927203, 0.0, 0.0], [0.0, 3.07, 0.0], [3.399063, 0.0, 4.64407]], "positions": [[3.320003, 0.0, 1.007763], [10.783604, 1.535, 1.007763], [13.212008, 0.0, 1.021695], [5.748407, 1.535, 1.021695], [8.304644, 0.0, 1.230678], [15.768246, 1.535, 1.230678], [10.021622, 0.0, 3.413391], [2.55802, 1.535, 3.413391], [5.114258, 0.0, 3.622374], [12.577859, 1.535, 3.622374], [15.006263, 0.0, 3.636307], [7.542662, 1.535, 3.636307], [5.095643, 0.0, 0.027864], [12.559245, 1.535, 0.027864], [13.230623, 0.0, 4.616205], [5.767021, 1.535, 4.616205], [14.892394, 0.0, 1.787967], [7.428792, 1.535, 1.787967], [3.433872, 0.0, 2.856103], [10.897473, 1.535, 2.856103]]}, "structure_after_relaxing_A": {"symbols": ["O", "O", "O", "O", "O", "O", "O", "O", "O", "O", "O", "O", "In", "Al", "Al", "Al", "Ga", "Ga", "Ga", "Ga"], "cell": [[14.927203, 0.0, 0.0], [0.0, 3.07, 0.0], [3.500683, 0.0, 4.632284]], "positions": [[3.144771, -0.0, 1.025688], [10.894522, 1.535, 0.953897], [13.196017, -0.0, 0.969042], [5.878173, 1.535, 1.132109], [8.494486, 0.0, 1.215459], [15.727855, 1.535, 1.203423], [10.306071, 0.0, 3.350112], [2.525411, 1.535, 3.452917], [5.040344, -0.0, 3.706319], [12.775275, 1.535, 3.692683], [15.080326, 0.0, 3.640051], [7.428227, 1.535, 3.583681], [5.080415, -0.0, -0.017201], [12.53955, 1.535, -0.004684], [13.438114, 0.0, 4.624889], [5.718961, 1.535, 4.61513], [14.870986, -0.0, 1.764904], [7.58701, 1.535, 1.722094], [3.384062, -0.0, 2.887084], [11.168278, 1.535, 2.805248]]}}, {"material": "β-Al₀.₂₅Ga₁.₇₅O₃", "is_an_ordered_model_of_an_alloy": true, "strains_along_the_cell_vectors_in_the_plane_percent": [1.77, 1.55], "principal_strains_in_the_plane_percent": [1.55, 1.77], "strain_along_the_growth_percent": -1.27, "mean_bonds_A": {"Al–O": 1.961, "Ga–O": 2.011, "Ga–O in tetrahedra": 1.852}, "electronic_permittivity_r2scan": 3.7, "share_of_exact_exchange": 0.27, "orbitals_of_the_edges_r2scan": {"valence": {"O 2p": 0.984, "Ga 3d": 0.01}, "conduction": {"O 2s": 0.31, "O 2p": 0.026, "Al 3s": 0.042, "Ga 4s": 0.613, "Ga 4p": 0.009}}, "gap_eV": {"r²SCAN": 2.991, "HSE06": 4.125, "dielectric-dependent hybrid": 5.054, "that hybrid with spin–orbit coupling": 5.054}, "structure_before_relaxing_A": {"symbols": ["O", "O", "O", "O", "O", "O", "O", "O", "O", "O", "O", "O", "Al", "Ga", "Ga", "Ga", "Ga", "Ga", "Ga", "Ga"], "cell": [[14.927203, 0.0, 0.0], [0.0, 3.07, 0.0], [3.378872, 0.0, 4.625339]], "positions": [[3.315621, 0.0, 1.003699], [10.779223, 1.535, 1.003699], [13.207566, 0.0, 1.017575], [5.743965, 1.535, 1.017575], [8.299294, 0.0, 1.225715], [15.762895, 1.535, 1.225715], [10.006781, 0.0, 3.399624], [2.54318, 1.535, 3.399624], [5.098509, 0.0, 3.607765], [12.56211, 1.535, 3.607765], [14.990454, 0.0, 3.621641], [7.526852, 1.535, 3.621641], [5.095522, 0.0, 0.027752], [12.559124, 1.535, 0.027752], [13.210553, 0.0, 4.597587], [5.746951, 1.535, 4.597587], [14.88462, 0.0, 1.780756], [7.421019, 1.535, 1.780756], [3.421455, 0.0, 2.844584], [10.885056, 1.535, 2.844584]]}, "structure_after_relaxing_A": {"symbols": ["O", "O", "O", "O", "O", "O", "O", "O", "O", "O", "O", "O", "Al", "Ga", "Ga", "Ga", "Ga", "Ga", "Ga", "Ga"], "cell": [[14.927203, 0.0, 0.0], [0.0, 3.07, 0.0], [3.467437, 0.0, 4.612014]], "positions": [[3.421452, 0.0, 0.987992], [10.796997, 1.535, 1.016338], [13.261238, 0.0, 0.995622], [5.765073, 1.535, 0.944144], [8.296346, -0.0, 1.213718], [15.816232, 1.535, 1.207278], [10.007871, -0.0, 3.435496], [2.623572, 1.535, 3.395916], [5.181294, -0.0, 3.604519], [12.575597, 1.535, 3.613788], [15.038939, -0.0, 3.610933], [7.622157, 1.535, 3.620793], [5.094434, 0.0, 0.014388], [12.557134, 1.535, 0.022736], [13.274102, -0.0, 4.598587], [5.873782, 1.535, 4.594577], [14.939585, 0.0, 1.745496], [7.421382, 1.535, 1.75416], [3.497718, -0.0, 2.856908], [10.881494, 1.535, 2.886755]]}}], "superlattice": {"thicknesses_A": {"β-Al₀.₂₅Ga₁.₇₅O₃": 13.8, "β-Al₀.₇₅In₀.₂₅GaO₃": 13.9}, "atoms_held": [1, 4, 7, 10, 13, 16, 19, 22, 25, 28, 31, 34, 37, 40, 43, 46, 49, 52, 55, 58, 61, 64, 67, 70, 73, 76, 79, 82, 85, 88, 91, 94, 97, 100, 103, 106, 109, 112, 115, 118], "structure_before_relaxing_A": {"symbols": ["O", "O", "O", "O", "O", "O", "O", "O", "O", "O", "O", "O", "O", "O", "O", "O", "O", "O", "O", "O", "O", "O", "O", "O", "O", "O", "O", "O", "O", "O", "O", "O", "O", "O", "O", "O", "Al", "Al", "Al", "Ga", "Ga", "Ga", "Ga", "Ga", "Ga", "Ga", "Ga", "Ga", "Ga", "Ga", "Ga", "Ga", "Ga", "Ga", "Ga", "Ga", "Ga", "Ga", "Ga", "Ga", "O", "O", "O", "O", "O", "O", "O", "O", "O", "O", "O", "O", "O", "O", "O", "O", "O", "O", "O", "O", "O", "O", "O", "O", "O", "O", "O", "O", "O", "O", "O", "O", "O", "O", "O", "O", "In", "In", "In", "Al", "Al", "Al", "Al", "Al", "Al", "Al", "Al", "Al", "Ga", "Ga", "Ga", "Ga", "Ga", "Ga", "Ga", "Ga", "Ga", "Ga", "Ga", "Ga"], "cell": [[14.927203, 0.0, 0.0], [0.0, 3.07, 0.0], [5.977157, 0.0, 27.732894]], "positions": [[3.421452, 0.0, 0.987992], [6.888889, 0.0, 5.600006], [10.356326, 0.0, 10.21202], [10.796997, 1.535, 1.016338], [14.264434, 1.535, 5.628352], [2.804668, 1.535, 10.240366], [13.261238, 0.0, 0.995622], [1.801472, 0.0, 5.607636], [5.268909, 0.0, 10.21965], [5.765073, 1.535, 0.944144], [9.23251, 1.535, 5.556158], [12.699947, 1.535, 10.168172], [8.296346, 0.0, 1.213718], [11.763783, 0.0, 5.825732], [15.23122, 0.0, 10.437746], [0.889029, 1.535, 1.207278], [4.356466, 1.535, 5.819292], [7.823903, 1.535, 10.431306], [10.007871, 0.0, 3.435496], [13.475308, 0.0, 8.04751], [16.942745, 0.0, 12.659524], [2.623572, 1.535, 3.395916], [6.091009, 1.535, 8.00793], [9.558446, 1.535, 12.619944], [5.181294, 0.0, 3.604519], [8.648731, 0.0, 8.216533], [12.116168, 0.0, 12.828547], [12.575597, 1.535, 3.613788], [16.043034, 1.535, 8.225802], [4.583268, 1.535, 12.837816], [15.038939, 0.0, 3.610933], [3.579173, 0.0, 8.222947], [7.04661, 0.0, 12.834961], [7.622157, 1.535, 3.620793], [11.089594, 1.535, 8.232807], [14.557031, 1.535, 12.844821], [5.094434, 0.0, 0.014388], [8.561871, 0.0, 4.626402], [12.029308, 0.0, 9.238416], [12.557134, 1.535, 0.022736], [1.097368, 1.535, 4.63475], [4.564805, 1.535, 9.246764], [13.274102, 0.0, 4.598587], [16.741539, 0.0, 9.210601], [5.281773, 0.0, 13.822615], [5.873782, 1.535, 4.594577], [9.341219, 1.535, 9.206591], [12.808656, 1.535, 13.818605], [14.939585, 0.0, 1.745496], [3.479819, 0.0, 6.35751], [6.947256, 0.0, 10.969524], [7.421382, 1.535, 1.75416], [10.888819, 1.535, 6.366174], [14.356256, 1.535, 10.978188], [3.497718, 0.0, 2.856908], [6.965155, 0.0, 7.468922], [10.432592, 0.0, 12.080936], [10.881494, 1.535, 2.886755], [14.348931, 1.535, 7.498769], [2.889165, 1.535, 12.110783], [13.547082, 0.0, 14.86173], [17.047765, 0.0, 19.494014], [5.621245, 0.0, 24.126298], [6.36963, 1.535, 14.789939], [9.870313, 1.535, 19.422223], [13.370996, 1.535, 24.054507], [8.671125, 0.0, 14.805084], [12.171808, 0.0, 19.437368], [15.672491, 0.0, 24.069652], [16.280484, 1.535, 14.968151], [4.853964, 1.535, 19.600435], [8.354647, 1.535, 24.232719], [3.969594, 0.0, 15.051501], [7.470277, 0.0, 19.683785], [10.97096, 0.0, 24.316069], [11.202963, 1.535, 15.039465], [14.703646, 1.535, 19.671749], [18.204329, 1.535, 24.304033], [5.781179, 0.0, 17.186154], [9.281862, 0.0, 21.818438], [12.782545, 0.0, 26.450722], [12.927722, 1.535, 17.288959], [16.428405, 1.535, 21.921243], [19.929088, 1.535, 26.553527], [15.442655, 0.0, 17.542361], [18.943338, 0.0, 22.174645], [7.516818, 0.0, 26.806929], [8.250383, 1.535, 17.528725], [11.751066, 1.535, 22.161009], [15.251749, 1.535, 26.793293], [10.555434, 0.0, 17.476093], [14.056117, 0.0, 22.108377], [17.5568, 0.0, 26.740661], [17.830538, 1.535, 17.419723], [6.404018, 1.535, 22.052007], [9.904701, 1.535, 26.684291], [15.482726, 0.0, 13.818841], [4.056206, 0.0, 18.451125], [7.556889, 0.0, 23.083409], [8.014658, 1.535, 13.831358], [11.515341, 1.535, 18.463642], [15.016024, 1.535, 23.095926], [8.913222, 0.0, 18.460931], [12.413905, 0.0, 23.093215], [15.914588, 0.0, 27.725499], [16.121272, 1.535, 18.451172], [19.621955, 1.535, 23.083456], [8.195435, 1.535, 27.71574], [10.346094, 0.0, 15.600946], [13.846777, 0.0, 20.23323], [17.34746, 0.0, 24.865514], [17.989321, 1.535, 15.558136], [6.562801, 1.535, 20.19042], [10.063484, 1.535, 24.822704], [13.786373, 0.0, 16.723126], [17.287056, 0.0, 21.35541], [5.860536, 0.0, 25.987694], [6.643386, 1.535, 16.64129], [10.144069, 1.535, 21.273574], [13.644752, 1.535, 25.905858]]}, "structure_after_relaxing_A": {"symbols": ["O", "O", "O", "O", "O", "O", "O", "O", "O", "O", "O", "O", "O", "O", "O", "O", "O", "O", "O", "O", "O", "O", "O", "O", "O", "O", "O", "O", "O", "O", "O", "O", "O", "O", "O", "O", "Al", "Al", "Al", "Ga", "Ga", "Ga", "Ga", "Ga", "Ga", "Ga", "Ga", "Ga", "Ga", "Ga", "Ga", "Ga", "Ga", "Ga", "Ga", "Ga", "Ga", "Ga", "Ga", "Ga", "O", "O", "O", "O", "O", "O", "O", "O", "O", "O", "O", "O", "O", "O", "O", "O", "O", "O", "O", "O", "O", "O", "O", "O", "O", "O", "O", "O", "O", "O", "O", "O", "O", "O", "O", "O", "In", "In", "In", "Al", "Al", "Al", "Al", "Al", "Al", "Al", "Al", "Al", "Ga", "Ga", "Ga", "Ga", "Ga", "Ga", "Ga", "Ga", "Ga", "Ga", "Ga", "Ga"], "cell": [[14.927203, 0.0, 0.0], [0.0, 3.07, 0.0], [5.977157, 0.0, 27.732894]], "positions": [[3.372584, -0.0, 0.940879], [6.888889, 0.0, 5.600006], [10.335976, -0.0, 10.213002], [10.739218, 1.535, 1.001572], [14.264434, 1.535, 5.628352], [2.827393, 1.535, 10.190911], [13.242723, -0.0, 1.002287], [1.801472, 0.0, 5.607636], [5.254217, -0.0, 10.234855], [5.773351, 1.535, 0.940007], [9.23251, 1.535, 5.556158], [12.670379, 1.535, 10.139946], [8.339111, 0.0, 1.175255], [11.763783, 0.0, 5.825732], [15.24549, 0.0, 10.464092], [0.928625, 1.535, 1.16974], [4.356466, 1.535, 5.819292], [7.808956, 1.535, 10.409946], [10.0032, -0.0, 3.435489], [13.475308, 0.0, 8.04751], [17.206214, 0.0, 12.575416], [2.62127, 1.535, 3.389034], [6.091009, 1.535, 8.00793], [9.484393, 1.535, 12.628716], [5.160358, -0.0, 3.591108], [8.648731, 0.0, 8.216533], [11.998186, -0.0, 12.862277], [12.559495, 1.535, 3.612034], [16.043034, 1.535, 8.225802], [4.752494, 1.535, 12.84202], [15.036571, -0.0, 3.589303], [3.579173, 0.0, 8.222947], [7.153665, 0.0, 12.827229], [7.61853, 1.535, 3.602554], [11.089594, 1.535, 8.232807], [14.356384, 1.535, 12.770684], [5.082426, -0.0, 0.015382], [8.561871, 0.0, 4.626402], [12.006529, -0.0, 9.216798], [12.511146, 1.535, 0.030362], [1.097368, 1.535, 4.63475], [4.569785, 1.535, 9.211836], [13.272282, -0.0, 4.577104], [16.741539, 0.0, 9.210601], [5.417989, 0.0, 13.837027], [5.86202, 1.535, 4.56832], [9.341219, 1.535, 9.206591], [12.651029, 1.535, 13.866865], [14.958594, -0.0, 1.704546], [3.479819, 0.0, 6.35751], [6.945389, -0.0, 10.971487], [7.452453, 1.535, 1.723312], [10.888819, 1.535, 6.366174], [14.318716, 1.535, 10.914005], [3.477348, -0.0, 2.815649], [6.965155, 0.0, 7.468922], [10.351585, -0.0, 12.081612], [10.868416, 1.535, 2.870701], [14.348931, 1.535, 7.498769], [3.113905, 1.535, 12.023493], [13.592711, 0.0, 14.912726], [17.047765, 0.0, 19.494014], [5.642807, 0.0, 24.127592], [6.428627, 1.535, 14.804399], [9.870313, 1.535, 19.422223], [13.353134, 1.535, 24.102295], [8.697524, 0.0, 14.792218], [12.171808, 0.0, 19.437368], [15.685435, 0.0, 24.053479], [16.246135, 1.535, 14.97947], [4.853964, 1.535, 19.600435], [8.386941, 1.535, 24.26582], [3.919299, -0.0, 15.098417], [7.470277, 0.0, 19.683785], [10.964312, -0.0, 24.289896], [11.165969, 1.535, 15.085429], [14.703646, 1.535, 19.671749], [18.217365, 1.535, 24.323616], [5.784142, 0.0, 17.186399], [9.281862, 0.0, 21.818438], [12.524175, -0.0, 26.541362], [12.930084, 1.535, 17.298735], [16.428405, 1.535, 21.921243], [20.005732, 1.535, 26.546325], [15.460947, 0.0, 17.5593], [18.943338, 0.0, 22.174645], [7.634425, 0.0, 26.781668], [8.26532, 1.535, 17.528622], [11.751066, 1.535, 22.161009], [15.089839, 1.535, 26.791335], [10.558945, 0.0, 17.49861], [14.056117, 0.0, 22.108377], [17.444961, -0.0, 26.748421], [17.822416, 1.535, 17.441913], [6.404018, 1.535, 22.052007], [10.096593, 1.535, 26.75294], [15.482887, -0.0, 13.806656], [4.056206, 0.0, 18.451125], [7.578486, 0.0, 23.105327], [8.066088, 1.535, 13.823], [11.515341, 1.535, 18.463642], [15.019071, 1.535, 23.127269], [8.918119, 0.0, 18.481784], [12.413905, 0.0, 23.093215], [15.77273, -0.0, 27.718887], [16.132373, 1.535, 18.475489], [19.621955, 1.535, 23.083456], [8.352905, 1.535, 27.668175], [10.327116, 0.0, 15.644519], [13.846777, 0.0, 20.23323], [17.34427, -0.0, 24.865816], [17.941291, 1.535, 15.587617], [6.562801, 1.535, 20.19042], [10.105843, 1.535, 24.877497], [13.806965, 0.0, 16.767581], [17.287056, 0.0, 21.35541], [5.942226, 0.0, 25.987236], [6.65297, 1.535, 16.658683], [10.144069, 1.535, 21.273574], [13.427635, 1.535, 25.990623]]}}, "run_times": ["r²SCAN relaxation of a strained layer in the DFT code, 2 runs (20 atoms): 30 to 34 s each on 16 vCPUs (AMD EPYC).", "r²SCAN bands and permittivity of a strained layer in the DFT code, 2 runs (20 atoms): 52 to 53 s each on 16 vCPUs (AMD EPYC).", "r²SCAN, HSE06, dielectric-dependent hybrid and spin–orbit levels of a strained layer in the DFT code, 2 runs (20 atoms): 37 to 93 s each on 16 vCPUs (AMD EPYC, Intel Xeon).", "r²SCAN relaxation of the superlattice (120 atoms): 62 s on 16 vCPUs (AMD EPYC)."]}